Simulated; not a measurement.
{"series": "Al(C2H5)2(dmap)* → Al(C2H5)(dmap)* + C2H5* (dmap is 1-dimethylamino-2-propoxide, C5H12NO), on the clean faces of conductors", "what_changes": "the face", "about": "These values are gathered from the members' own records, and the series may have further members that aren't given here. A pair of members is compared in the methods that have both. The methods disagree on it if two put it in opposite orders, each by more than any stated margin, and it's otherwise too close to tell if one is within that margin. Signs are counted likewise. A percentage is null where the mean size is within the margin. Agreement between methods doesn't show that they're right.", "quantities": [{"quantity": "the reaction's energy, in eV", "methods_and_checks": ["Plane-wave PAW DFT. rev-vdW-DF2 made the structures and vibrations, from starts that learned potentials proposed, and r²SCAN+rVV10, optB88-vdW and RPBE are single points on those structures. optB88-vdW is close kin to rev-vdW-DF2, so their agreement shows little, and RPBE has no dispersion, so it binds large fragments too weakly. A star marks what is adsorbed. Each fragment is alone in its cell on a clean face, where a film that grows is crowded and rough. Energies are electronic, with no zero-point energy unless they say so. Against 9 binding energies of H, O and small molecules on Ru, Rh and Ir, derived from measurements, the mean absolute error was 0.33 eV (29% of the mean size) in rev-vdW-DF2, 0.49 (43%) in r²SCAN+rVV10, 0.33 (29%) in optB88-vdW and 0.29 (25%) in RPBE. In rev-vdW-DF2, all of them were too strong. RPBE's error is mostly that of NH₃ and two alkanes, which it binds too weakly or not at all. In rev-vdW-DF2, 7 differences between them of over 0.2 eV (0.61 on average) were 25% off, and 100% had the right sign. So rev-vdW-DF2 missed our pass mark (0.2 eV and 25%, with differences under 50% off and 85% right in sign). Trends between faces are barely tested. No measured case had a halogen, a precursor or a large ligand, or was on Mo or a compound. In all 26 whole reactions that were checked against tabulated enthalpies (of metal halides, carbonyls and RuO₄), all four methods put the way from the gaseous precursor to the film too far uphill, by a mean 1.6 to 1.9 eV a molecule (47% to 57% of the mean size). Their spread doesn't show this error, and how it's shared among the steps is unknown."], "members": [{"member": "NiAl(100)", "rev-vdW-DF2": -0.73, "r²SCAN+rVV10": -0.73, "optB88-vdW": -0.72, "RPBE": -0.97}, {"member": "NiAl(110)", "rev-vdW-DF2": -0.03, "r²SCAN+rVV10": -0.05, "optB88-vdW": 0.01, "RPBE": -0.38}, {"member": "Ni₂Al₃(10-11)", "rev-vdW-DF2": -0.62, "r²SCAN+rVV10": -0.64, "optB88-vdW": -0.63, "RPBE": -0.89}, {"member": "η₂-CuAl(001)", "rev-vdW-DF2": -0.25, "r²SCAN+rVV10": -0.06, "optB88-vdW": -0.32, "RPBE": -0.53}, {"member": "θ-CuAl₂(001)", "rev-vdW-DF2": -0.15, "r²SCAN+rVV10": -0.06, "optB88-vdW": -0.15, "RPBE": -0.53}, {"member": "θ-CuAl₂(101)", "rev-vdW-DF2": -0.41, "r²SCAN+rVV10": -0.7, "optB88-vdW": -0.34, "RPBE": -0.6}], "agreement": {"margin": 0.05, "all methods but RPBE": {"on_each_member's_sign": {"agree": 5, "disagree": 0, "too_close_to_tell": 1}, "on_each_pair's_order": {"agree": 9, "disagree": 1, "too_close_to_tell": 5}}, "all methods": {"on_each_member's_sign": {"agree": 5, "disagree": 0, "too_close_to_tell": 1}, "on_each_pair's_order": {"agree": 9, "disagree": 1, "too_close_to_tell": 5}}, "r²SCAN+rVV10 against rev-vdW-DF2": {"on_each_member's_sign": {"agree": 5, "disagree": 0, "too_close_to_tell": 1}, "on_each_pair's_order": {"agree": 10, "disagree": 1, "too_close_to_tell": 4}, "mean_difference": -0.00833, "mean_absolute_difference_as_percent_of_the_mean_size": 27.9, "mean_absolute_difference_in_changes_between_members_as_percent_of_their_mean_size": 54.2}, "optB88-vdW against rev-vdW-DF2": {"on_each_member's_sign": {"agree": 5, "disagree": 0, "too_close_to_tell": 1}, "on_each_pair's_order": {"agree": 14, "disagree": 0, "too_close_to_tell": 1}, "mean_difference": 0.00667, "mean_absolute_difference_as_percent_of_the_mean_size": 9.1, "mean_absolute_difference_in_changes_between_members_as_percent_of_their_mean_size": 17.0}, "RPBE against rev-vdW-DF2": {"on_each_member's_sign": {"agree": 5, "disagree": 0, "too_close_to_tell": 1}, "on_each_pair's_order": {"agree": 14, "disagree": 0, "too_close_to_tell": 1}, "mean_difference": -0.285, "mean_absolute_difference_as_percent_of_the_mean_size": 78.1, "mean_absolute_difference_in_changes_between_members_as_percent_of_their_mean_size": 25.4}}}, {"quantity": "the barrier, as the rise from the reactants to the highest of them, the top and the products, in eV", "methods_and_checks": ["Plane-wave PAW DFT. rev-vdW-DF2 made the structures and vibrations, from starts that learned potentials proposed, and r²SCAN+rVV10, optB88-vdW and RPBE are single points on those structures. optB88-vdW is close kin to rev-vdW-DF2, so their agreement shows little, and RPBE has no dispersion, so it binds large fragments too weakly. A star marks what is adsorbed. Each fragment is alone in its cell on a clean face, where a film that grows is crowded and rough. Energies are electronic, with no zero-point energy unless they say so. Against 15 barriers of small molecules on Ru, Rh, Ir and NiAl, derived from measurements (three are those of functionals that match molecular beams, one of them RPBE), the mean absolute error was 0.41 eV (46% of the mean size) in rev-vdW-DF2, 0.50 (55%) in r²SCAN+rVV10, 0.35 (39%) in optB88-vdW and 0.16 (18%) in RPBE. On average rev-vdW-DF2 put the 7 from the gas 0.56 eV (77%) too low, the 5 splittings on the surface 0.29 eV (31%) too low and the 3 recombinations 0.28 eV (22%) too high. In rev-vdW-DF2, 29 differences between them of over 0.2 eV (0.87 on average) were 58% off, and 86% had the right sign. So rev-vdW-DF2 missed our pass mark (0.2 eV and 25%, with differences under 50% off and 85% right in sign). RPBE met it. Trends between faces are barely tested. No measured case had a halogen, a precursor or a large ligand, or was on Mo or a silicide. In all 26 whole reactions that were checked against tabulated enthalpies (of metal halides, carbonyls and RuO₄), all four methods put the way from the gaseous precursor to the film too far uphill, by a mean 1.6 to 1.9 eV a molecule (47% to 57% of the mean size). Their spread doesn't show this error, and how it's shared among the steps is unknown."], "members": [{"member": "NiAl(100)", "note": "In DFT a rough band between a minimum of the reactants and one of the products showed no saddle above both, so the top is the highest minimum on it.", "rev-vdW-DF2": 0.0, "r²SCAN+rVV10": 0.0, "optB88-vdW": 0.0, "RPBE": 0.0}, {"member": "NiAl(110)", "rev-vdW-DF2": 0.31, "r²SCAN+rVV10": 0.29, "optB88-vdW": 0.34, "RPBE": 0.35}, {"member": "Ni₂Al₃(10-11)", "note": "In DFT a rough band between a minimum of the reactants and one of the products showed no saddle above both, so the top is the highest minimum on it.", "rev-vdW-DF2": 0.39, "r²SCAN+rVV10": 0.4, "optB88-vdW": 0.42, "RPBE": 0.5}, {"member": "η₂-CuAl(001)", "rev-vdW-DF2": 0.51, "r²SCAN+rVV10": 0.62, "optB88-vdW": 0.48, "RPBE": 0.39}, {"member": "θ-CuAl₂(001)", "rev-vdW-DF2": 0.5, "r²SCAN+rVV10": 0.52, "optB88-vdW": 0.5, "RPBE": 0.51}, {"member": "θ-CuAl₂(101)", "rev-vdW-DF2": 0.62, "r²SCAN+rVV10": 0.6, "optB88-vdW": 0.7, "RPBE": 0.67}], "agreement": {"margin": 0.05, "all methods but RPBE": {"on_each_member's_sign": {"agree": 5, "disagree": 0, "too_close_to_tell": 1}, "on_each_pair's_order": {"agree": 13, "disagree": 0, "too_close_to_tell": 2}}, "all methods": {"on_each_member's_sign": {"agree": 5, "disagree": 0, "too_close_to_tell": 1}, "on_each_pair's_order": {"agree": 10, "disagree": 2, "too_close_to_tell": 3}}, "r²SCAN+rVV10 against rev-vdW-DF2": {"on_each_member's_sign": {"agree": 5, "disagree": 0, "too_close_to_tell": 1}, "on_each_pair's_order": {"agree": 13, "disagree": 0, "too_close_to_tell": 2}, "mean_difference": 0.0167, "mean_absolute_difference_as_percent_of_the_mean_size": 7.7, "mean_absolute_difference_in_changes_between_members_as_percent_of_their_mean_size": 20.5}, "optB88-vdW against rev-vdW-DF2": {"on_each_member's_sign": {"agree": 5, "disagree": 0, "too_close_to_tell": 1}, "on_each_pair's_order": {"agree": 14, "disagree": 0, "too_close_to_tell": 1}, "mean_difference": 0.0183, "mean_absolute_difference_as_percent_of_the_mean_size": 7.3, "mean_absolute_difference_in_changes_between_members_as_percent_of_their_mean_size": 17.6}, "RPBE against rev-vdW-DF2": {"on_each_member's_sign": {"agree": 5, "disagree": 0, "too_close_to_tell": 1}, "on_each_pair's_order": {"agree": 11, "disagree": 1, "too_close_to_tell": 3}, "mean_difference": 0.015, "mean_absolute_difference_as_percent_of_the_mean_size": 14.2, "mean_absolute_difference_in_changes_between_members_as_percent_of_their_mean_size": 34.9}}}]}